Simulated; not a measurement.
{"title": "On fluorinated α-Al₂O₃(0001), with 10.2 F per nm², BCl₃ hands one Cl to one Al atom that has 2 already, and leaves with one of the surface's halogen atoms", "sort": "barrier of a ligand exchange", "process": "A model of a step in thermal atomic layer etching. Materials and reagents are varied systematically, so this pair needn't be a known or workable etch.", "equation": "F* + BCl₃ → Cl* + BFCl₂", "notation": "A star marks what is bound to the surface. Each gas is the one written molecule, though some would condense or form dimers, as those of Al and Ga do strongly.", "surface": "fluorinated α-Al₂O₃(0001), with 10.2 F per nm². The reacting atom is one of the top Al atoms, chosen for its bonds to F. Before any exchange it has 2 O and 2 F as neighbours, of which 1 F is terminal. Only paths that hand the ligand to that atom were searched. It already carries 2 Cl in place of as many of the surface's F, in the lowest form that a search with the potential and DFT's relaxations found. That state may be metastable, since the learned potential met a form 1.02 eV below its own lowest, in which a ligand was no longer bonded to the reacting atom, and which DFT didn't calculate.", "series": [{"series": "On fluorides and fluorinated surfaces, BCl₃ hands one Cl to a metal atom that has 2 already, and leaves with one of the surface's halogen atoms", "what_changes": "the surface", "here": "fluorinated α-Al₂O₃(0001), with 10.2 F per nm²"}, {"series": "On fluorinated α-Al₂O₃(0001), with 10.2 F per nm², a reagent hands one Cl to one Al atom that has 2 already, and leaves with one of the surface's halogen atoms", "what_changes": "the reagent", "here": "BCl₃"}, {"series": "On fluorinated α-Al₂O₃(0001), with 10.2 F per nm², BCl₃ hands one Cl after another to one Al atom", "what_changes": "the number that the atom has already", "here": 2}], "method": {"slab": "The slab was cut from the bulk crystal, with 4 Al–O₃–Al layers, of which the lowest is held. Some of the top layer's O were each exchanged for two F, at places that were sought with the learned potential PET-MAD and ranked in r²SCAN+rVV10. Its back has the same ending, which is held too. For this record DFT relaxed all but the 42 held atoms of the slab's 154 (Al₅₆O₇₀Cl₂F₂₆), in a periodic cell of 12.58 by 12.58 Å at 120° (1.37 nm²) that is 27.5 Å high.", "dft": "Plane-wave PAW DFT, with a cutoff of 570 eV (around which the plane waves fade out), the Γ point alone, Gaussian smearing of 0.02 eV and a dipole correction. Each gas is one molecule in a box, at the same cutoff. Structures were converged on r²SCAN+rVV10's own forces, to 0.03 eV/Å unless a doubt says otherwise, by our optimiser, in which a learned potential only chooses the next point. Each energy is then a single point with a search for lower electronic states, magnetic ones included. The values in HSE06-D3(BJ), rev-vdW-DF2, RPBE and ωB97M-V are such single points on r²SCAN+rVV10's structures, and not those methods' own minima or saddles. RPBE has no dispersion term, so can put a state that dispersion binds, as it does a large adsorbed molecule, far too high.", "search": "Paths were searched with the potential PET-MAD (PET-MAD-S 1.6, learned from r²SCAN without spin), with D3(BJ) added. From 48 choices of reacting atoms it relaxed 160 poses with the bonds half made, tried to climb from 32 of them to saddles, and drove the bonds from 20 other starts, and found 26 paths, repeats included. The choices were of these sorts: B goes to a terminal F that isn't bonded to that Al atom; B goes to a bridging F that isn't bonded to that Al atom. One of the lowest paths was then tried in DFT. A lower path, or another reaction altogether, may exist. Any barrier between the gas and the path's start wasn't searched for in DFT. Where a path's products lie above its saddle, it was ranked mostly by their energy in the potential.", "zero_point_terms": "They are harmonic, from the vibrations of 14 atoms at and around the reacting bonds, with all the others held.", "warnings": "The optimiser's points go through the program's interface for dynamics, which can warn of a trajectory's energy whenever the search jumps to an unrelated structure. A real change of electronic state at a given structure shows against its single point, and is then listed as a doubt."}, "known_errors": ["This sort missed our check against the temperatures at which chlorosilanes begin to exchange Cl for F on fluoride powders, which tests only an order. Over 14 cases, the path's highest point over the free reagent in r²SCAN+rVV10 put 16 of 22 like pairs (73%) in the measured order, where the mark was 75% and chance gives 50%. No other reagent or sort of surface was tested. Si(CH₃)₄, which doesn't react, lay above SiCl₄ on 5 of the 5 fluorides that have both values, where the mark was 5 of 6. No single step's measured barrier was found.", "A search with twice the effort and another seed led DFT to a highest saddle or a product over 0.1 eV lower in 8 of 28 repeated cases (by up to 1.19 eV), and to another sort of outcome in 3. On bare oxides alone, it found a lower one in 4 of 7. A finer k-mesh changed 14 cases' energies by 0.003 eV on average (0.4% of their mean size), and by at most 0.01.", "Molecules and crystals passed our check of the changes between like cases, against measured or tabulated enthalpies, which include the vibrations that these energies lack. r²SCAN+rVV10's mean errors, with their shares of the enthalpies' mean size, were 0.17 eV (5%) for 19 sublimations of halides, 0.10 eV (9%) for 13 gaseous dimers and adducts, 0.31 eV (33%) for 9 gas reactions that each exchange two to four F for Cl (half of it from InF₃ alone) and 0.33 eV (35%) for 4 reactions that form gaseous acetylacetonates. In the first two groups its values mostly lie above the enthalpies. On r²SCAN+rVV10's structures the four shares were 4, 8, 50 and 52% in HSE06-D3(BJ); 11, 10, 39 and 46% in rev-vdW-DF2; 43, 42, 41 and 53% in RPBE; 4, 5, 35 and 24% in ωB97M-V.", "Energies are electronic ones, extrapolated to no smearing, with no zero-point, thermal or entropy terms and no spin–orbit coupling. They hold for this slab and coverage, and the slab's size wasn't varied for this case.", "No deeper bound state was searched for in this case."], "reacting_bonds": {"site_and_mechanism": "B goes to a terminal F that isn't bonded to that Al atom", "bonds_to_form": ["Cl157–Al143", "B155–F148"], "bonds_to_break": ["B155–Cl157"], "bonds_free_to_break_or_stay": ["F148–Al142"]}, "outcome": "No saddle was found, and the barrier is unknown. A rough scan of the bonds' lengths rose 1.03 eV above both the path's start and the products apart.", "values": [{"quantity": "barrier", "definition": "No saddle was found, in r²SCAN+rVV10. The other methods didn't test that.", "eV": null}, {"quantity": "adsorption energy", "definition": "The energy of the adsorbed complex less that of the reactants apart. It's negative where the gas binds. That state is a chemically bound adduct, with B155–F147 formed. Only places near the reacting sites were searched.", "eV": {"r²SCAN+rVV10": -0.51, "HSE06-D3(BJ)": -0.53, "rev-vdW-DF2": -0.35, "RPBE": 0.43, "ωB97M-V": -0.53}, "agreement": "The slab's 4 methods with dispersion agree on the sign, and span 0.18 eV, or 35% of r²SCAN+rVV10's value. RPBE, without dispersion, has the opposite sign to r²SCAN+rVV10.", "zero_point_term_to_add_eV": {"r²SCAN+rVV10": 0.02}}, {"quantity": "reaction energy", "definition": "The energy of the products apart less that of the reactants apart. It's negative where the step releases energy. The surface after was relaxed from this path's end, and may not be in its lowest form.", "eV": {"r²SCAN+rVV10": -0.41, "HSE06-D3(BJ)": -0.47, "rev-vdW-DF2": -0.35, "RPBE": -0.28, "ωB97M-V": -0.45}, "agreement": "The slab's 4 methods with dispersion agree on the sign, and span 0.12 eV, or 29% of r²SCAN+rVV10's value. RPBE, without dispersion, has the same sign as r²SCAN+rVV10.", "zero_point_term_to_add_eV": {"r²SCAN+rVV10": 0.01}}], "notes": ["Once the gas had left, the ligand moved to another atom, from Al143 to Al142."], "states": {"about": "All of these are r²SCAN+rVV10's, unless a key names another method. An atom's number is its place in the cell, and a bonded neighbour is any atom within about 1.3 times the sum of the covalent radii, which at a saddle can be a mere contact. Energies count from the surface before the step, with any arriving gas far away. Stiff vibrations are the harmonic ones above 1300 cm⁻¹, of the atoms around the reacting bonds alone. A slab's gap and edges are those of the whole thin slab at its k-points, surface states and underside included, so they aren't the material's own. Where a molecule has no bound empty level, its LUMO is a state of its box. The dipole is the whole cell's, and is positive where its positive end is on top.", "in_order": [{"state": "the surface before the step", "is": "a minimum", "lengths_Å": {"F148–Al142": 1.63}, "bonded_neighbours_Å": {"Al142": "F148 1.63, F136 1.87, O129 1.75, O120 1.75", "Al143": "O130 1.76, O125 1.76, Cl153 2.06, Cl154 2.23", "F148": "Al142 1.63"}, "bader_charges_e": {"Al142": 2.6, "Al143": 2.54, "F148": -0.87}, "gap_eV": {"r²SCAN+rVV10": 5.68, "HSE06-D3(BJ)": 6.53}, "band_edges_from_the_vacuum_eV": {"r²SCAN+rVV10": {"highest_filled": -9.28, "lowest_empty": -3.6}, "HSE06-D3(BJ)": {"highest_filled": -9.96, "lowest_empty": -3.43}}, "dipole_e_Å": 0.07}, {"state": "the arriving gas", "is": "a molecule of BCl₃", "lengths_Å": {"B155–Cl157": 1.74}, "bonded_neighbours_Å": {"B155": "Cl156 1.74, Cl157 1.74, Cl158 1.74", "Cl157": "B155 1.74"}, "bader_charges_e": {"B155": 2.12, "Cl157": -0.71}, "homo_lumo_gap_eV": {"r²SCAN+rVV10": 5.6, "HSE06-D3(BJ)": 6.52}}, {"state": "the adsorbed complex", "is": "a minimum off the path, the lowest that was found with the gas whole, which may lie at another site", "energy_eV": -0.51, "lengths_Å": {"B155–Cl157": 1.75, "Cl156–Al140": 2.3, "B155–F147": 1.56}, "bonded_neighbours_Å": {"Al140": "O121 1.75, O133 1.75, F147 1.80, F134 2.03, Cl156 2.30", "F147": "B155 1.56, Al140 1.80", "B155": "F147 1.56, Cl157 1.75, Cl158 1.76, Cl156 2.00", "Cl156": "B155 2.00, Al140 2.30", "Cl157": "B155 1.75"}, "bader_charges_e": {"Al140": 2.59, "F147": -0.88, "B155": 2.16, "Cl156": -0.71, "Cl157": -0.71, "sum over the atoms from the gas": 0.04}, "gap_eV": {"r²SCAN+rVV10": 5.33, "HSE06-D3(BJ)": 6.17}, "dipole_e_Å": 0.32, "other_bonds_since_the_reactants": "Al140–Cl156 and F147–B155 formed"}, {"state": "the path's start", "is": "a minimum", "energy_eV": -0.28, "lengths_Å": {"Cl157–Al143": 4.46, "B155–F148": 2.67, "B155–Cl157": 1.76, "F148–Al142": 1.63}}, {"state": "the path's end", "is": "no minimum, but the point to which the atoms were dragged", "energy_eV": 0.75, "lengths_Å": {"Cl157–Al143": 2.52, "B155–F148": 1.52, "B155–Cl157": 2.42, "F148–Al142": 1.75}}, {"state": "the surface after the step", "is": "a minimum", "lengths_Å": {"Cl157–Al143": 4.85}, "bonded_neighbours_Å": {"Al142": "O129 1.75, O120 1.75, F136 1.88, Cl157 2.06", "Al143": "O130 1.76, O125 1.76, Cl153 2.06, Cl154 2.23", "Cl157": "Al142 2.06"}, "bader_charges_e": {"Al142": 2.56, "Al143": 2.54, "Cl157": -0.81}, "gap_eV": {"r²SCAN+rVV10": 5.65, "HSE06-D3(BJ)": 6.51}, "band_edges_from_the_vacuum_eV": {"r²SCAN+rVV10": {"highest_filled": -9.15, "lowest_empty": -3.5}, "HSE06-D3(BJ)": {"highest_filled": -9.82, "lowest_empty": -3.32}}, "dipole_e_Å": 0.15, "other_bonds_since_the_reactants": "Al142–Cl157 formed"}, {"state": "the leaving gas", "is": "a molecule of BCl₂F", "lengths_Å": {"B155–F148": 1.31}, "stiff_vibrations_per_cm": [1322], "bonded_neighbours_Å": {"F148": "B155 1.31", "B155": "F148 1.31, Cl156 1.74, Cl158 1.74"}, "bader_charges_e": {"F148": -0.84, "B155": 2.27}, "homo_lumo_gap_eV": {"r²SCAN+rVV10": 6.59, "HSE06-D3(BJ)": 7.53}}]}, "structures": {"about": "Positions in Å of the reacting groups and the atoms that hold them, with the vacuum along +z. The minima and saddles are r²SCAN+rVV10's. The slab is periodic in its plane, so two bonded atoms may be printed a cell apart.", "the path's start": "O120 5.06 9.76 14.72; O125 0.57 11.27 14.74; O129 2.27 9.29 14.75; O130 -2.24 10.80 14.77; F136 3.22 11.89 14.83; Al142 3.56 10.19 15.50; Al143 -0.88 11.36 15.74; F148 3.58 10.35 17.12; Cl153 -0.78 10.61 17.66; Cl154 -1.30 13.55 15.72; B155 2.99 11.42 19.50; Cl156 4.68 11.56 19.88; Cl157 2.19 12.74 18.66; Cl158 2.07 10.04 20.01", "the surface after the step": "O120 5.05 9.76 14.72; O125 0.57 11.27 14.73; O129 2.28 9.30 14.75; O130 -2.24 10.80 14.78; F136 3.23 11.90 14.79; Al142 3.56 10.20 15.53; Al143 -0.87 11.37 15.73; Cl153 -0.72 10.66 17.67; Cl154 -1.31 13.55 15.71; Cl157 3.54 10.51 17.57"}, "run_times": ["search for low forms with the learned potential PET-MAD and D3(BJ), 3 runs (154 atoms): 1,276 to 2,393 s each on 16 vCPUs (AMD EPYC).", "r²SCAN+rVV10 relaxation, with the learned potential PET-MAD choosing the steps, 11 runs (154 to 158 atoms): 112 to 509 s each on 16 vCPUs (AMD EPYC, AMD EPYC 9755, Intel Xeon).", "r²SCAN+rVV10 single point, with a search for lower electronic states, 12 runs (154 to 158 atoms): 56 to 120 s each on 16 vCPUs (AMD EPYC, AMD EPYC 9755, Intel Xeon, Intel Xeon 6975P-C).", "search for a molecule's low forms with the learned potential OrbMol-v2, 2 runs (4 atoms): 10 to 11 s each on 8 vCPUs (AMD EPYC).", "search for the step's paths with the learned potential PET-MAD and D3(BJ) (158 atoms): 3,712 s on 16 vCPUs (Intel Xeon).", "r²SCAN+rVV10 relaxation of a molecule in the DFT code, with the learned potential PET-MAD choosing the steps, 3 runs (4 atoms): 17 to 28 s each on 8 vCPUs (AMD EPYC, AMD EPYC 9755).", "r²SCAN+rVV10 single point of a molecule in the DFT code, with a search for lower electronic states, 5 runs (4 atoms): 17 to 38 s each on 8 vCPUs (AMD EPYC, AMD EPYC 9755).", "r²SCAN+rVV10 search for saddles and their ends in the DFT code, with the learned potential PET-MAD choosing the steps (158 atoms): 2,052 s on 16 vCPUs (AMD EPYC 9755).", "rev-vdW-DF2 single point of a molecule in the DFT code, with a search for lower electronic states, 4 runs (4 atoms): 12 to 36 s each on 8 vCPUs (AMD EPYC).", "RPBE single point of a molecule in the DFT code, with a search for lower electronic states, 4 runs (4 atoms): 7 to 21 s each on 8 vCPUs (AMD EPYC).", "HSE06-D3(BJ) single point of a molecule in the DFT code, with a search for lower electronic states, 4 runs (4 atoms): 13 to 36 s each on 8 vCPUs (AMD EPYC, AMD EPYC 9755).", "ωB97M-V single point of a molecule in the DFT code, with a search for lower electronic states, 4 runs (4 atoms): 33 to 93 s each on 8 vCPUs (AMD EPYC).", "rev-vdW-DF2 single point, with a search for lower electronic states, 4 runs (154 atoms): 40 to 64 s each on 16 vCPUs (AMD EPYC).", "RPBE single point, with a search for lower electronic states, 4 runs (154 atoms): 32 to 75 s each on 16 vCPUs (AMD EPYC, Intel Xeon, Intel Xeon 6975P-C).", "HSE06-D3(BJ) single point, with a search for lower electronic states (154 atoms): 15 s on one H100.", "ωB97M-V single point, with a search for lower electronic states (154 atoms): 28 s on one H100.", "rev-vdW-DF2 single points on 2 structures in the DFT code, with a search for lower electronic states (158 atoms): 201 s on 16 vCPUs (Intel Xeon).", "RPBE single points on 2 structures in the DFT code, with a search for lower electronic states (158 atoms): 69 s on 16 vCPUs (AMD EPYC).", "HSE06-D3(BJ) single points on 2 structures in the DFT code, with a search for lower electronic states (158 atoms): 37 s on one H100.", "ωB97M-V single points on 2 structures in the DFT code, with a search for lower electronic states (158 atoms): 66 s on one H100.", "r²SCAN+rVV10 force constants by finite differences in the DFT code, 3 runs (154 to 158 atoms): 606 to 2,345 s each on 16 vCPUs (AMD EPYC, Intel Xeon, Intel Xeon Platinum 8259CL).", "r²SCAN+rVV10 force constants by finite differences in the DFT code, 2 runs (4 atoms): 57 to 81 s each on 8 vCPUs (AMD EPYC).", "HSE06-D3(BJ) single point, with a search for lower electronic states, 3 runs (154 atoms): 13 to 18 s each on one H200.", "ωB97M-V single point, with a search for lower electronic states, 3 runs (154 atoms): 26 to 33 s each on one H200.", "r²SCAN+rVV10 relaxation of a molecule in the DFT code, with the learned potential OrbMol-v2 choosing the steps, 2 runs (4 atoms): 14 to 22 s each on 16 vCPUs (AMD EPYC)."]}